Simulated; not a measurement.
{"formula": "InRhBr6", "space_group": "C2", "property": "refractive index and optical absorption", "method": {"name": "r²SCAN+rVV10 by independent particles, moved to HSE06's gap, without excitons, local fields, phonons or spin–orbit coupling", "program": "dft", "known_error": "In our tests on 54 crystals with direct gaps over 1.2 eV, it missed the refractive index measured below the gap by 3% on average, while Abbe numbers were about a quarter too high, and absorption near the edge was often only half the measured."}, "notes": ["Local fields would lower the index and the absorption most for light polarised perpendicular to its layers. In our tests on four layered semiconductors, that index less the one within the layers was 0.2 to 0.6 too high, so a large birefringence may be half the real one, and a small one many times too small or of the wrong sign.", "If this gap lies between the filled and the empty d levels of Rh, excitations within that shell can absorb light far below it.", "The onsets share the error of HSE06's gap. In our tests on 13 compounds of Ru, Rh or Os without moments, to which it gave under 2.3 eV, HSE06's gap was always wider than the measured one, by 0.35 eV on average.", "Coordinates of k are in the reciprocal axes of the conventional cell.", "The remaining notes are on the crystal's structure and ground state.", "In our tests on compounds of Rh, Ir, Pd, Pt or Au with oxygen or a halogen, the gap in r²SCAN+rVV10 was typically 30 to 50% narrower than HSE06's, which may itself be too wide."], "values": {"refractive_index_at_long_wavelengths": 2.19, "electronic_permittivity": 4.79, "refractive_index_at_589_nm": 2.31, "refractive_index_at_589_nm_by_polarisation": {"nearly perpendicular to the ab plane": 2.25, "at 9° from a": 2.34, "along b": 2.34}, "birefringence_at_long_wavelengths": 0.071, "birefringence_at_589_nm": 0.09, "abbe_number": 11, "onset_of_direct_absorption_at_1_per_μm_eV": 3.16, "onset_above_band_gap_eV": 0.29, "onset_of_direct_absorption_at_10_per_μm_eV": 3.33, "direct_absorption_at_589_nm_per_μm": 0, "efficiency_of_an_ideal_solar_cell_0.5_μm_thick_by_direct_absorption_percent": 2.9}, "structure": {"cell": {"a": 6.558, "b": 11.318, "c": 6.486, "beta": 108.98}, "sites": [["In", "2a", 0, 0, 0], ["Rh", "2a", 0, 0.6665, 0], ["Br", "4c", 0.2261, 0.8217, 0.241], ["Br", "4c", 0.2328, 0.665, 0.7642], ["Br", "4c", 0.2329, 0.513, 0.2388]], "relaxed_in": "r²SCAN+rVV10", "starting_structure": "a calculated one from the Open Quantum Materials Database"}, "ground_state": {"method": "r²SCAN+rVV10", "program": "dft", "energy_above_hull_meV_per_atom": 0, "magnetic_order": "none"}, "notes_on_the_results": {"notes": ["Every transition is moved up by 1.13 eV, which makes the least direct gap 3.04 eV, as in HSE06. The band gap in HSE06 is 2.87 eV, and without phonons nothing is absorbed between the two.", "The transition across r²SCAN+rVV10's least direct gap, at the zone-boundary point k = (0, 1, 0.5), is forbidden or nearly so: its Kane energy 2|p|²/m is under 0.01 eV. The first transition at that point whose mean Kane energy is 1 eV or more lies 1.64 eV higher.", "The polarisations' onsets lie close together: their spread, from where one reaches 1 per μm to where all do, is 0.07 eV.", "Up to 10 eV, the mean ε₂, smoothed by 0.1 eV, has peaks of 2.6 at 3.5 eV, 5.9 at 4.7 eV, 6.9 at 6.1 eV and 4.8 at 8.4 eV.", "Sunlight (AM1.5G) offers 2.6 mA/cm² above the band gap of 2.87 eV, of which a film 500 nm thick on a mirror, with no reflection at its front, absorbs 1.3 by direct transitions. With only the radiative loss of a perfect absorber with that gap, a film's efficiency would be 2.9%."]}, "run_times": {"this_property": ["HSE06 single point with band energies (8 atoms, 36 k-points, bands at 7 k-points): 10 s on 16 vCPUs (AMD EPYC).", "r²SCAN+rVV10 single point with independent-particle optics (8 atoms, 80 k-points, 82 bands, k·p interpolation between the k-points): 70 s on 4 vCPUs (Intel Xeon).", "r²SCAN+rVV10 single point with independent-particle optics (8 atoms, 80 k-points, 1 k-point for the optics, 21 empty bands): 43 s on 4 vCPUs (Intel Xeon).", "Together these used 10 vCPU-minutes."]}}